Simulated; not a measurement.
{"property": "adsorption energy", "adsorbate": "SiH3(NMe2)", "adsorbate_name": "(dimethylamino)silane", "adsorbate_formula": "C2H9NSi", "surface": "bare rutile TiO₂(110)", "series": ["Adsorption of the dimethylaminosilanes on bare rutile TiO₂(110), changing the number of amino groups", "Adsorption of the monoaminosilanes on bare rutile TiO₂(110), changing the amino group", "Adsorption of SiH3(NMe2) on the bare (110) faces of rutile oxides, changing the metal", "Adsorption of SiH3(NMe2) on bare TiO₂ and SrTiO₃, changing the form and face", "Adsorption of SiH3(NMe2) on rutile TiO₂(110), changing how the surface is ended"], "definition": "The energy of the slab with one adsorbate, less those of the relaxed clean slab and the free adsorbate, so that a negative one means binding. It has no zero-point, thermal or spin–orbit term.", "method": "Plane-wave PAW DFT, with a dipole correction and Gaussian smearing of 0.01 eV, extrapolated to none. r²SCAN+rVV10 relaxed the slabs at a cutoff of 570 eV with a shifted 2×2 mesh. rev-vdW-DF2, RPBE-D3, HSE06-D3 and ωB97M-V are self-consistent single points on those structures, at 510 eV (570 for ωB97M-V). D3 is the dftd3 library's, with zero damping for RPBE and Becke–Johnson damping for HSE06. The free adsorbate is in a box, at Γ, relaxed from a conformer that the learned potential OrbMol chose. The DFT code's cutoffs are the middle of a smooth edge, and its single points have its search for lower electronic states. The slab's runs have no spin, and that with the adsorbate was tested for a magnetic state.", "slab": "The slab was cut from the bulk crystal, with 3 trilayers, of which the lowest is held. Its back has split water, which stands in for the crystal below. Its cell has 78 O, 12 H and 36 Ti, and one adsorbate on one side, which is 0.87 per nm².", "search": "The learned potential PET-MAD with D3 and another learned potential proposed poses from 240 starts and 48 further moves. DFT took a few steps in 10 trials, and went on to relax 4. The search was for the whole molecule, and didn't look for its reactions, whose products may lie much lower. Starts were put in contact, so a barrier may lie between the gas and a structure here.", "known_errors": "Against 25 measured energies of small molecules on bare MgO, TiO₂ and ZnO, r²SCAN+rVV10 passed our check. It missed them by 0.12 eV on average (20% of their mean), always binding too strongly, and changes between like cases by 0.08 eV (23%). The other methods' errors in the energies were 9% in rev-vdW-DF2, 17% in RPBE-D3, 24% in HSE06-D3 and 19% in ωB97M-V. None of those adsorbates had Si, so this case counts as unchecked. In 76 adsorptions of molecules on silicon and, less often, its oxide and nitride, mostly weak ones, the mean differences from our values corrected to CCSD(T) were 8% (0.05 eV) for r²SCAN+rVV10, 10% for rev-vdW-DF2, 12% for ωB97M-V, 15% for RPBE-D3 and 17% for HSE06-D3. In 70 random cases, two searches that were at least as thorough as this one differed by over 0.05 eV in five (by up to 1.2 eV, or about 50%), and in a sixth only one of them found a minimum with the molecule whole. So a lower structure is missed in a few per cent or more. In 25 cases, 1.3 to 2 times the area moved the energy by 0.02 eV on average (1%), and 0.19 at most. In 27 cases on nine crystalline faces, a slab half as thick again moved it by 0.01 eV on average (1%) and 0.08 at most, but on rutile TiO₂(110) the thickness moved it by up to 0.3 eV (12%).", "notes": ["Binding on this face swings with the number of layers. On the bare slab, split water is bound about 0.1 eV (8%) more strongly than the mean for six and seven layers, and NH₃ within 2% of it. The slab's highest filled level lies in its lower half, about 0.3 eV inside the upper half's gap."], "doubts": ["Some of these results are doubtful; see the notes after them."], "adsorption_energy_eV": {"r²SCAN+rVV10": -1.21, "rev-vdW-DF2": -0.99, "RPBE-D3": -1.08, "HSE06-D3": -1.33, "ωB97M-V": -1.31}, "agreement": "The 5 functionals agree on the sign. They span 0.34 eV, or 28% of r²SCAN+rVV10's value.", "lower_product_from_another_start": {"about": "So in r²SCAN+rVV10 the whole adsorbate is at best metastable. The barrier to this wasn't calculated and may be high, and other products may lie lower.", "mesh": "This state may have a partly filled band, so it and the clean slab also had single points with a shifted 4×4 mesh. Those move its energy in r²SCAN+rVV10 only by 0.01 eV (1% of the first value), and the first mesh's values are kept.", "binding": "Its Si is bonded to 2 O of the surface. It has rearranged. Within the adsorbate 1 Si–H bond opened and 1 N–H bond formed.", "energy_from_the_same_zero_eV": {"r²SCAN+rVV10": -2.16, "rev-vdW-DF2": -2.07, "RPBE-D3": -1.99, "HSE06-D3": -1.75, "ωB97M-V": null}, "why_null": {"ωB97M-V": "This state may have a partly filled band, which a hybrid with full exchange at long range doesn't suit."}}, "log10_of_the_desorption_rate_per_s": {"about": "Only an estimate, which takes the binding energy for the barrier. Its prefactor of 1e16 per second is assumed, and could be off by two or three powers of ten. Each 0.1 eV of error in the energy is about another, and r²SCAN+rVV10 mostly binds too strongly, so the true rate is probably higher, and may lie outside the range. A reaction may come first.", "150 °C": {"r²SCAN+rVV10": 2, "range_over_the_functionals": [0, 4]}, "300 °C": {"r²SCAN+rVV10": 5, "range_over_the_functionals": [4, 7]}}, "in_r²SCAN+rVV10": {"geometry": {"about": "A bond here is a distance within 0.4 Å of the sum of two covalent radii, or 0.3 Å with H.", "binding": "Its N is bonded to 1 Ti of the surface.", "bonds_to_the_surface": {"adsorbate N (which had bonds to 2 C and 1 Si) to surface Ti (which had bonds to 5 O)": {"ang": [2.43], "bond_index_ICOBI": [0.3]}}, "height_of_its_lowest_N_over_the_outermost_O_ang": 1.24, "its_most_changed_bonds_free_and_adsorbed_ang": {"Si–N": [[1.717, 1.788]], "C–N": [[1.45, 1.489], [1.45, 1.487]], "Si–H": [[1.483, 1.464], [1.483, 1.494], [1.496, 1.485]]}, "angles_free_and_adsorbed_deg": {"at its bonded N": [[112.9, 120.3, 120.3], [106.3, 106.4, 109.5]]}, "largest_move_in_the_slab_but_for_H_ang": {"Ti": 0.22}, "shortest_distance_to_its_periodic_images_ang": 6.69}, "parts_of_the_energy_eV": {"straining_the_slab": 0.39, "straining_the_adsorbate": 0.27, "joining_the_two_in_those_shapes": -1.87}, "rVV10's_term_within_the_whole_eV": -0.49, "bader_charges_e": {"net_on_the_adsorbate's_atoms": 0.13, "at_its_closest_bonds_before_and_after": {"adsorbate N (which had bonds to 2 C and 1 Si)": [-1.54, -1.48], "surface Ti (which had bonds to 5 O)": [2.33, 2.35]}}, "dipole_of_the_free_adsorbate_debye": 1.03, "shift_of_the_vacuum_level_on_adsorption_eV": -0.84, "other_relaxed_structures": [{"binding": "Its H is near enough to the surface's Ti for a long or partial bond.", "closest_bonds": ["adsorbate H (which had bonds to 1 Si) to surface Ti (which had bonds to 5 O), 2.24 Å"], "energy_from_the_same_zero_eV": -0.78}], "structure": {"about": "In Å, from the slab's nearest atom, with z along the outward normal.", "cell_ang": [[10.972, 0.0, 0.0], [3.312, 10.46, 0.0], [0.0, 0.0, 31.0]], "adsorbate": ["Si -2.81 1.10 1.82", "H -1.97 -0.10 1.77", "H -4.07 0.96 1.02", "H -3.23 1.38 3.21", "C -2.57 3.72 1.87", "N -1.91 2.54 1.25", "C -0.53 2.50 1.80", "H -2.10 4.63 1.51", "H -2.47 3.68 2.96", "H -3.63 3.75 1.60", "H 0.01 3.41 1.49", "H -0.56 2.50 2.90", "H 0.01 1.63 1.45"], "nearest_atoms_of_the_slab": ["O 0.00 0.00 0.00", "O -3.89 5.31 -0.02", "Ti -4.30 0.89 -1.37", "Ti -1.91 2.63 -1.18", "O -2.38 -1.75 0.01", "O -1.44 4.50 -1.04", "O -2.39 0.74 -1.09", "O 0.02 2.51 -1.11", "O 2.37 1.75 0.03", "O -3.84 2.75 -1.07", "O -1.46 6.99 0.03", "Ti 1.21 0.87 -1.07", "O -4.77 -0.98 -1.09", "O -6.21 0.99 -1.06", "Ti -2.65 6.13 -1.07", "O -6.21 3.50 0.03", "Ti -1.18 -0.89 -1.07", "Ti 0.46 4.37 -1.41", "Ti -5.04 4.38 -1.07", "O 2.37 4.26 -1.08"]}}, "orbital_levels_from_the_vacuum_eV": {"about": "A thin slab's edges differ from a thick crystal's, and may be those of either face. An empty level within 1.2 eV of the vacuum is left out.", "r²SCAN+rVV10": {"clean_slab_over_the_whole_zone": {"highest_filled": -7.53, "lowest_empty": -5.3}, "free_adsorbate": {"highest_filled": -5.36}, "clean_slab_on_the_mesh": {"highest_filled": -7.59, "lowest_empty": -5.22}, "with_the_adsorbate_on_the_mesh": {"highest_filled": -6.75, "lowest_empty": -4.34, "shares_of_those_on_the_adsorbate": [0.0, 0.0]}}, "HSE06": {"clean_slab_over_the_whole_zone": {"highest_filled": -8.26, "lowest_empty": -4.88}, "free_adsorbate": {"highest_filled": -6.06}, "clean_slab_on_the_mesh": {"highest_filled": -8.33, "lowest_empty": -4.82}, "with_the_adsorbate_on_the_mesh": {"highest_filled": -7.49, "lowest_empty": -3.94, "shares_of_those_on_the_adsorbate": [0.0, 0.0]}}}, "notes_on_the_results": {"doubts": ["In the product from another start the highest filled level lies on the slab, and in HSE06 is 3.4 eV above that of the clean one, when both are counted from the vacuum on the slab's far side. That is close to the clean one's gap on the relaxations' mesh (3.5 eV), given that a transfer of charge also shifts the bands. So electrons have probably gone into the slab's conduction band. That energy may then depend more than usual on the coverage and the functional, and a self-trapped state, which could be lower, wasn't searched for."]}, "runs_below": "They are those on the slab with its adsorbate, and any that ran out of memory. The references' had like inputs, and are left out with their warnings. The first steps were stopped after six on purpose, which the DFT code can call a failure.", "run_times": ["relaxations with a learned potential, and not DFT (139 atoms): 35 s on one shared H100.", "search for poses with the learned potential PET-MAD-S 1.6.0 and D3 (139 atoms): 1,675 s on 16 vCPUs (AMD EPYC).", "r²SCAN+rVV10 first steps from several poses in the DFT code, 3 runs (139 atoms): 671 to 1,570 s each on 8 vCPUs (AMD EPYC, Intel Xeon).", "r²SCAN+rVV10 relaxation, 4 runs (139 atoms): 244 to 1,630 s each on 8 vCPUs (AMD EPYC).", "r²SCAN+rVV10 single point, 4 runs (139 atoms): 382 to 1,448 s each on 16 vCPUs (AMD EPYC).", "r²SCAN+rVV10 relaxation (139 atoms): 1,015 s on 16 vCPUs (AMD EPYC).", "rev-vdW-DF2 and RPBE single points (139 atoms): 142 s on 8 vCPUs (AMD EPYC).", "HSE06 single point, 2 runs (139 atoms): 30 to 501 s each on one H200.", "ωB97M-V single point, 2 runs (139 atoms): 77 to 1,693 s each on one H200.", "rev-vdW-DF2 and RPBE single points (139 atoms): 1,262 s on 16 vCPUs (AMD EPYC).", "r²SCAN+rVV10 single point (139 atoms): 4,523 s on 32 vCPUs (Intel Xeon)."]}